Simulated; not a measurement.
{"formula": "YGa6Al5", "space_group": "Cmmm", "property": "optical response and colour of a metal", "method": {"name": "r²SCAN", "program": "dft", "known_error": "In our tests on 21 metals, its reflectance near 633 nm missed the measured one by 4 percentage points in the median, but by 19 to 28 in copper, TiN and AuAl₂, and in an earlier test by 38 in VN."}, "notes": ["The spectrum is that of independent particles, without local fields or spin–orbit coupling. The free electrons' damping isn't calculated, but taken as 0.1 eV. The transitions between bands are smeared by 0.1 eV, and their lifetimes, which would smooth peaks and dips, are left out.", "A reflectance is a flat surface's at normal incidence, and the colour is that of its mirror reflection in daylight. They and ε are means over polarisations. The film is free-standing and has that mean ε, and the sunlight is AM1.5G. The sphere is far smaller than the wavelength, and a value for a range is a mean over photon energy.", "The lowest plasmon is taken as the first energy at which ε₁ rises through zero with an ε₂ under 2, or under 5 if that zero is sharp. The strongest peak of energy loss can lie far higher. Over 8 eV ε₁ often grazes zero, so the plasmon can be many eV wide, and another zero could have counted. Its energy hasn't been tested against measurement."], "values": {"unscreened_plasma_energy_of_free_electrons_eV": 7.19, "least_unscreened_plasma_energy_over_polarisations_eV": 6.82, "polarisation_of_plasmon_and_onset": "none, as they are those of the mean ε", "lowest_plasmon_eV": 14.44, "interband_onset_eV": null, "reflectance_percent": {"450 nm": 83, "550 nm": 83, "633 nm": 82, "650 nm": 82}, "permittivity_at_633_nm": {"ε1": -40, "ε2": 36}, "interband_ε2": {"0.5 eV": 218, "0.75 eV": 120, "1 eV": 87, "1.25 eV": 74, "1.5 eV": 54, "2 eV": 34, "3 eV": 12, "5 eV": 2.8}, "plasmonic_quality_−ε1/ε2_at_633_nm": 1.1, "colour_CIELAB": {"L*": 93, "a*": -1, "b*": 0, "C*": 1}, "sunlight_absorbed_by_an_opaque_piece_percent": 16, "daylight_through_a_10_nm_film_percent": 8, "width_of_hyperbolic_range_eV": 0.0, "absorption_of_a_small_sphere_in_water_um2_per_um3": {"400 to 700 nm": 4.8, "700 to 1350 nm": 1.4}, "mean_interband_ε2_from_800_to_2500_nm": 100}, "structure": {"cell": {"a": 4.258, "b": 11.812, "c": 8.424}, "sites": [["Y", "2a", 0, 0, 0], ["Ga", "4l", 0, 0.5, 0.2618], ["Ga", "8n", 0, 0.1687, 0.2723], ["Al", "2d", 0, 0, 0.5], ["Al", "4i", 0, 0.3131, 0], ["Al", "4j", 0, 0.3367, 0.5]], "relaxed_in": "r²SCAN", "starting_structure": "a calculated one from the Alexandria database"}, "ground_state": {"method": "r²SCAN", "program": "dft", "energy_above_hull_meV_per_atom": 141, "magnetic_order": "none"}, "notes_on_the_results": {"notes": ["The free electrons' plasma energy is 7.19 eV (7.5 along a, 6.8 along b and 7.3 along c). With the transitions between bands, the lowest plasmon lies at 14.44 eV, where the mean ε₁ rises through zero and ε₂, with the free electrons' part, is 0.07.", "The mean ε₂ of the transitions between bands is already over 1 at 0.3 eV, the lowest energy that is looked at, so no onset is given. A clear window, in which it stays under 1 just above the plasmon, is looked for only where the plasmon lies under 5 eV.", "At 633 nm, depending on the polarisation, it reflects 85% along a, 80% along b and 82% along c, a contrast of 5 points.", "The absorption of a small sphere of it in water has no strong, clear peak between 0.5 and 5 eV, but rises to 39 μm² per μm³ by 5 eV. The sphere's plasmon needs ε₁ near −3.5 and a small ε₂.", "The remaining notes are on the crystal's structure and ground state.", "The crystal's relaxation began in space group C2/m with 12 atoms in the primitive cell, and ended within 0.03 Å of the higher symmetry of space group Cmmm."]}, "run_times": {"this_property": ["r²SCAN single point with independent-particle optics (12 atoms, 288 k-points, 144-point k-mesh for the optics, 122 bands, k·p interpolation between the k-points): 49 s on 16 vCPUs (AMD EPYC)."]}}